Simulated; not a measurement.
{"formula": "Mn7Co", "space_group": "Im-3m", "property": "optical response and colour of a metal", "method": {"name": "r²SCAN", "program": "dft", "known_error": "In our tests on 21 metals, its reflectance near 633 nm missed the measured one by 4 percentage points in the median, but by 19 to 28 in copper, TiN and AuAl₂, and in an earlier test by 38 in VN."}, "notes": ["The spectrum is that of independent particles, without local fields or spin–orbit coupling. The free electrons' damping isn't calculated, but taken as 0.1 eV. The transitions between bands are smeared by 0.1 eV, and their lifetimes, which would smooth peaks and dips, are left out.", "A reflectance is a flat surface's at normal incidence, and the colour is that of its mirror reflection in daylight. They and ε are means over polarisations. The film is free-standing and has that mean ε, and the sunlight is AM1.5G. The sphere is far smaller than the wavelength, and a value for a range is a mean over photon energy. The dip is the lowest clear local minimum from 390 to 750 nm, and its place is only rough.", "These are the figures of the magnetic order that is given, and can change much with that order. The plasma energy and colour can be far off if the moments are false.", "The lowest plasmon is taken as the first energy at which ε₁ rises through zero with an ε₂ under 2, or under 5 if that zero is sharp. The strongest peak of energy loss can lie far higher. Over 8 eV ε₁ often grazes zero, so the plasmon can be many eV wide, and another zero could have counted. Its energy hasn't been tested against measurement.", "The remaining notes are on the crystal's structure and ground state.", "r²SCAN puts the magnetic metals Cr, Fe and Co too low in energy beside many of their compounds, so one that has been made can seem unstable, most of all where that element is among its competing phases.", "A non-collinear magnetic order, of which none was calculated, may be lower.", "r²SCAN can give a metal moments that are too large, or that the real one lacks, and can choose the wrong order.", "r²SCAN's large moments on Mn made several metals' volumes over 5% too large in our tests."], "caution": "The crystal's structure or ground state is in some doubt; see the notes after the results.", "structure": {"cell": {"a": 6.062}, "sites": [["Mn", "6b", 0, 0.5, 0.5], ["Mn", "8c", 0.25, 0.25, 0.25], ["Co", "2a", 0, 0, 0]], "relaxed_in": "r²SCAN", "starting_structure": "a calculated one from the Alexandria database"}, "values": {"unscreened_plasma_energy_of_free_electrons_eV": 4.24, "lowest_plasmon_eV": 15.31, "interband_onset_eV": null, "reflectance_percent": {"450 nm": 41, "550 nm": 43, "633 nm": 44, "650 nm": 42}, "permittivity_at_633_nm": {"ε1": 5.2, "ε2": 15}, "dip_in_reflectance": {"wavelength_nm": 490, "reflectance_percent": 39}, "interband_ε2": {"0.5 eV": 43, "0.75 eV": 40, "1 eV": 16, "1.25 eV": 14, "1.5 eV": 13, "2 eV": 15, "3 eV": 13, "5 eV": 8.6}, "colour_CIELAB": {"L*": 71, "a*": 3, "b*": 2, "C*": 4}, "sunlight_absorbed_by_an_opaque_piece_percent": 48, "daylight_through_a_10_nm_film_percent": 33, "absorption_of_a_small_sphere_in_water_um2_per_um3": {"400 to 700 nm": 15, "700 to 1350 nm": 8.9}, "mean_interband_ε2_from_800_to_2500_nm": 23}, "ground_state": {"method": "r²SCAN", "program": "dft", "energy_above_hull_meV_per_atom": 66, "magnetic_order": "ferrimagnetic"}, "notes_on_the_results": {"notes": ["The mean ε₁ first rises through zero at 1.55 eV, but with an ε₂ of 14 that is too damped to count as a plasmon. The lowest zero that is sharp, or has little loss, is the plasmon at 15.31 eV.", "Up to 8 eV, the mean ε₂ of the transitions between bands has a local peak of 17 at 3.6 eV. It is already over 1 at 0.3 eV, the lowest energy that is looked at, so no onset is given. A clear window, in which it stays under 1 just above the plasmon, is looked for only where the plasmon lies under 5 eV.", "The absorption of a small sphere of it in water has no strong, clear peak between 0.5 and 5 eV, but rises to 61 μm² per μm³ by 5 eV. The sphere's plasmon needs ε₁ near −3.5 and a small ε₂.", "The remaining notes are on the crystal's structure and ground state.", "The crystal's relaxation moved far from the starting structure.", "The crystal's relaxation began in space group Fm-3m with 8 atoms in the primitive cell, and didn't keep that symmetry."]}, "run_times": {"this_property": ["r²SCAN single point with independent-particle optics (8 atoms, 10×10×10 k-mesh, 75 empty bands, spin-polarised): 10 min on 4 vCPUs (AMD EPYC)."]}}